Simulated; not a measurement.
{"property": "energy of a planar fault", "host": "GaP", "host_structure": "zinc-blende", "fault": "coherent twin boundary on (1 1 1)", "condition": "−2% of biaxial strain", "series": ["The coherent twin boundary on (1 1 1) in zinc-blende GaP, by biaxial strain"], "definition": "The energy is the excess over the perfect crystal, for each unit of the fault's area. The twin is a rotated one, which keeps the crystal's polarity. The strain lies in the fault's plane, and the crystal is free along the normal.", "method": "r²SCAN in our DFT code, with plane waves and PAW, in a periodic cell of 44 atoms with no vacuum, and two boundaries in its 70 Å. The stacking defines the structure, so none was searched for. The atoms and the cell relaxed along the normal, keeping the threefold symmetry. The plane waves faded out smoothly about a cutoff of 360 eV, with Gaussian smearing of 0.01 eV, and energies are taken to zero width. It was relaxed on 7×7×1 k-points, and its energy is on 12×12×1. Our DFT code's search for lower electronic states ran on each final structure, and included magnetic ones. HSE06, PBEsol and LDA repeated it as single points on r²SCAN's structures, at 300, 300 and 300 eV. The structures were scaled by 0.998 for PBEsol and 0.989 for LDA, which brings the pure host to that functional's own volume. HSE06 took the coarser mesh, and its energies add r²SCAN's change from that to the finer one. TASK gave band edges alone. As one of a random few per cent, r²SCAN's single points were repeated in VASP 6.6.1, at 520 eV and from our DFT code's moments, on the coarser mesh and with our DFT code's change to the finer one added. There is no spin–orbit coupling, and no vibration or temperature. Neighbours are listed out to 2.88 Å, or to 1.22 times the nearest one's distance if that is more.", "known_errors": "Against measured intrinsic, I2 and single Shockley faults in 20 semiconductors, the median error was 10% (6 mJ/m²) in r²SCAN, 11% in HSE06, 18% in PBEsol and 29% in LDA. r²SCAN missed by a factor of 1.7 to 4.6 in ZnO, where it was low, and in GaN, InN, BeO, ZnS and ZnSe, where it was high. Other stackings' energies weren't checked. Cells half as long again moved 14 faults' energies by 1.2 mJ/m² (0.5%) on average, and at most by 9 (2.5%). The effect of strain or of carriers hasn't been checked against measurements.", "fault_energy_mJ_per_m2": {"r2SCAN": 12.4, "HSE06": 10.0, "PBEsol": 7.6, "LDA": 7.3, "r2SCAN in VASP": 13.4}, "agreement": "The methods agree on the sign. They span 6.1, or 60% of their mean size.", "band_edges": {"about": "These are one-electron levels of the repeated cell, with no exciton. Each shift is from the perfect crystal's edge, aligned by the atoms' potentials midway between faults, and a narrowing over the gap means that the bands overlap. r²SCAN looked for the edges at the crystal's valleys and along lines of the plane's zone, and the other functionals took its best k-points, which are in the cell's first two reciprocal vectors. A share is a level's within 4 Å of a fault's middle, where 18% of the atoms lie. A level that the fault binds weakly or repels depends on the faults' spacing, and on the field that their steps of potential leave between them. A shift away from the gap comes from the repetition, and a lone fault has none. Against 12 measured falls of an exciton's energy at stacking faults, HSE06's narrowing had a median error of 23% (0.03 eV). It was within 15% for six of seven faults in 4H-SiC and 78% too large for the (4,1) fault, and 31 to 52% too small in GaN, ZnO and GaAs. Other boundaries' levels weren't checked. Cells half as long again moved five narrowings by 0.02 eV (14%) on average, and more than doubled 3C-SiC's, which is polar.", "HSE06": {"perfect_gap_eV": 2.064, "narrowing_eV": -0.027, "last_filled_level": {"shift_eV": 0.013, "share_near_a_fault": 0.26, "k_in_the_plane": [0.0, 0.0]}, "first_empty_level": {"shift_eV": 0.04, "share_near_a_fault": 0.17, "k_in_the_plane": [0.45, 0.0]}}, "r2SCAN": {"perfect_gap_eV": 1.659, "narrowing_eV": -0.019, "last_filled_level": {"shift_eV": 0.012, "share_near_a_fault": 0.26, "k_in_the_plane": [0.0, 0.0]}, "first_empty_level": {"shift_eV": 0.03, "share_near_a_fault": 0.19, "k_in_the_plane": [0.45, 0.0]}}, "TASK": {"perfect_gap_eV": 2.169, "narrowing_eV": -0.029, "last_filled_level": {"shift_eV": 0.01, "share_near_a_fault": 0.25, "k_in_the_plane": [0.0, 0.0]}, "first_empty_level": {"shift_eV": 0.04, "share_near_a_fault": 0.17, "k_in_the_plane": [0.431, 0.0]}}, "agreement_on_the_narrowing": "The methods agree on the sign. They span 0.01, or 40% of their mean size."}, "rise_in_an_electron's_potential_energy_across_the_fault_towards_the_cation_face_eV": {"r2SCAN": -0.011, "HSE06": -0.006, "PBEsol": -0.012, "LDA": -0.016}, "at_the_fault_r2SCAN": {"energy_for_each_cell_of_the_plane_meV": 9.6, "area_of_that_cell_ang2": 12.36, "on_the_coarser_mesh_mJ_per_m2": 12.6, "expansion_along_the_normal_ang": 0.011, "layers_by_cubic_or_hexagonal_stacking": "ccccchcccccccccchccccc", "nearest_inequivalent_atoms": [{"element": "P", "height_ang": -5.18, "stacking": "cubic", "neighbours_ang": "3 Ga at 2.330, 1 Ga at 2.356", "bader_charge_e": -0.92}, {"element": "Ga", "height_ang": -4.36, "stacking": "cubic", "neighbours_ang": "3 P at 2.330, 1 P at 2.355", "bader_charge_e": 0.93}, {"element": "P", "height_ang": -2.01, "stacking": "cubic", "neighbours_ang": "3 Ga at 2.331, 1 Ga at 2.355", "bader_charge_e": -0.93}, {"element": "Ga", "height_ang": -1.18, "stacking": "hexagonal", "neighbours_ang": "3 P at 2.331, 1 P at 2.366", "bader_charge_e": 0.92}, {"element": "P", "height_ang": 1.18, "stacking": "hexagonal", "neighbours_ang": "3 Ga at 2.331, 1 Ga at 2.366", "bader_charge_e": -0.93}, {"element": "Ga", "height_ang": 2.0, "stacking": "cubic", "neighbours_ang": "3 P at 2.331, 1 P at 2.354", "bader_charge_e": 0.93}, {"element": "P", "height_ang": 4.36, "stacking": "cubic", "neighbours_ang": "3 Ga at 2.330, 1 Ga at 2.354", "bader_charge_e": -0.92}, {"element": "Ga", "height_ang": 5.18, "stacking": "cubic", "neighbours_ang": "3 P at 2.330, 1 P at 2.356", "bader_charge_e": 0.92}]}, "perfect_crystal_r2SCAN": {"space_group": "F-43m (216)", "unstrained_cell_to_which_the_indices_refer": {"a_ang": 5.452, "b_ang": 5.452, "c_ang": 5.452, "alpha": 90.0, "beta": 90.0, "gamma": 90.0}, "bulk_modulus_at_fixed_shape_and_sites_GPa": 88, "unstrained_gap_eV": 1.85, "stress_xx_yy_zz_GPa_tension_positive": [-4.5, -4.5, 0.0], "atoms": [{"element": "P", "neighbours_ang": "3 Ga at 2.330, 1 Ga at 2.356", "bader_charge_e": -0.92}, {"element": "Ga", "neighbours_ang": "3 P at 2.330, 1 P at 2.356", "bader_charge_e": 0.92}]}, "structure_r2SCAN": {"space_group": "P6_3mc (186)", "cell_ang": [[3.778, 0.0, 0.0], [1.889, 3.272, 0.0], [0.0, 0.0, 69.881]], "atoms_ang": ["Ga 0.000 0.000 -0.011", "P 0.000 0.000 2.345", "Ga 3.778 2.181 3.164", "P 3.778 2.181 5.520", "Ga 1.889 1.091 6.340", "P 1.889 1.091 8.696", "Ga 0.000 0.000 9.515", "P 0.000 0.000 11.871", "Ga 3.778 2.181 12.690", "P 3.778 2.181 15.045", "Ga 1.889 1.091 15.868", "P 1.889 1.091 18.234", "Ga 3.778 2.181 19.055", "P 3.778 2.181 21.409", "Ga 0.000 0.000 22.228", "P 0.000 0.000 24.584", "Ga 1.889 1.091 25.403", "P 1.889 1.091 27.759", "Ga 3.778 2.181 28.579", "P 3.778 2.181 30.934", "Ga 0.000 0.000 31.754", "P 0.000 0.000 34.110", "Ga 1.889 1.091 34.929", "P 1.889 1.091 37.285", "Ga 3.778 2.181 38.105", "P 3.778 2.181 40.461", "Ga 0.000 0.000 41.280", "P 0.000 0.000 43.636", "Ga 1.889 1.091 44.456", "P 1.889 1.091 46.811", "Ga 3.778 2.181 47.631", "P 3.778 2.181 49.985", "Ga 0.000 0.000 50.809", "P 0.000 0.000 53.174", "Ga 3.778 2.181 53.995", "P 3.778 2.181 56.349", "Ga 1.889 1.091 57.168", "P 1.889 1.091 59.524", "Ga 0.000 0.000 60.344", "P 0.000 0.000 62.699", "Ga 3.778 2.181 63.519", "P 3.778 2.181 65.875", "Ga 1.889 1.091 66.694", "P 1.889 1.091 69.050"]}, "run_times": ["r²SCAN relaxation of the perfect crystal, in our DFT code (2 atoms): 7 s on 8 vCPUs (AMD EPYC).", "r²SCAN relaxation of a fault, with single points of it and of the perfect crystal, in our DFT code (44 atoms): 370 s on 16 vCPUs (Intel Xeon).", "HSE06 single points on r²SCAN's structures, in our DFT code (44 atoms): 500 s on 16 vCPUs (AMD EPYC).", "PBEsol search for the perfect crystal's volume, in our DFT code (2 atoms): 5 s on 8 vCPUs (AMD EPYC).", "PBEsol single points on r²SCAN's structures, in our DFT code (44 atoms): 66 s on 16 vCPUs (AMD EPYC).", "LDA search for the perfect crystal's volume, in our DFT code (2 atoms): 5 s on 8 vCPUs (AMD EPYC).", "LDA single points on r²SCAN's structures, in our DFT code (44 atoms): 64 s on 16 vCPUs (AMD EPYC).", "TASK single points on r²SCAN's structures, in our DFT code (44 atoms): 398 s on 16 vCPUs (Intel Xeon 6975P-C)."]}